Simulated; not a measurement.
{"formula": "K4MgU3N8", "space_group": "R-3m", "property": "orbital make-up of the electronic states", "method": {"name": "r²SCAN, with Löwdin's projections of the states", "program": "our DFT code", "known_error": "In our tests on 61 crystals, our DFT code and VASP agreed within 0.05 eV on a centre and 1 point on a share nine times in ten, but another choice of orbitals often changes a share by 10 to 60% of itself, and typically moves a centre by 0.1 eV, or by 0.3 for an early metal's d and 0.7 for a metal's p."}, "notes": ["Our DFT code projects the states on free atoms' orbitals, made orthogonal by Löwdin's method, and our own script averages over energy, so counts and shares are approximate.", "A shell's centre is the mean energy of the middle 80% of its filled states, over all its element's atoms, and its marks are the means around their 10% and 90% points. Its count includes its share of the bonds, so a formally empty shell has one too.", "What a shell has below the lowest energy that is counted, as in the 2s bands of N, O and F, is left out, so its count can be short.", "Energies are from the valence-band top, and states are counted down to −12 eV, or −17 for K 3p. A shell may have gaps between its marks, so its centre is a mean and needn't be a level. Weight in a distant band can pull a mark far out, and the centre too.", "In reality the 5f states of U are much changed by spin–orbit coupling and by correlation, which are left out, so their figures are only a rough guide.", "The shares of the highest filled and the lowest empty state are means over any states that are degenerate with them. Those within 0.3 eV can differ, since a flatter band nearby can outweigh that state.", "The rest of the states lies in shells that aren't named, such as most elements' outer s, or in no orbital, as between the atoms. Most metals' empty p shells aren't projected on, so their neighbours' counts and shares take in part of that weight.", "The d shell of U is wide enough to take in part of the neighbours' states, so its weight in the filled states can be too high.", "The remaining notes are on the crystal's structure and ground state.", "In our tests against measurement, r²SCAN bound U₂N₃ too strongly, by 0.12 to 0.15 eV per atom, though it had UN's formation energy right.", "The gap in r²SCAN is typically 20 to 30% too narrow, by our tests.", "With spin–orbit coupling a gap in r²SCAN is usually too narrow, so it needn't be nearer the real one than the gap without."], "structure": {"cell": {"a": 6.91, "c": 18.956}, "sites": [["K", "3a", 0, 0, 0], ["K", "9e", 0.5, 0, 0], ["Mg", "3b", 0, 0, 0.5], ["U", "9d", 0.5, 0, 0.5], ["N", "6c", 0, 0, 0.2222], ["N", "18h", 0.1535, 0.8465, 0.1129]], "relaxed_in": "r²SCAN", "starting_structure": "a calculated one from the Alexandria database"}, "values": {"filled_shells": {"K 3p": {"electrons_per_atom": 6.0, "centre_eV": -13.96, "lower_mark_eV": -14.5, "upper_mark_eV": -13.2}, "U 6d": {"electrons_per_atom": 2.1, "centre_eV": -2.64, "lower_mark_eV": -6.7, "upper_mark_eV": -0.9}, "U 5f": {"electrons_per_atom": 2.6, "centre_eV": -1.24, "lower_mark_eV": -3.4, "upper_mark_eV": -0.3}, "N 2p": {"electrons_per_atom": 3.9, "centre_eV": -1.69, "lower_mark_eV": -3.2, "upper_mark_eV": -0.3}}, "shares_within_0.3_eV_of_the_valence_band_top_percent": {"N 2p": 71, "U 5f": 20, "U 6d": 2, "the rest": 7}, "shares_within_0.3_eV_of_the_conduction_band_bottom_percent": {"U 5f": 94, "N 2p": 2, "the rest": 3}, "shares_of_the_highest_filled_state_percent": {"N 2p": 83, "U 5f": 10, "the rest": 6}, "shares_of_the_lowest_empty_state_percent": {"U 5f": 93, "N 2p": 1, "the rest": 6}}, "ground_state": {"method": "r²SCAN", "program": "our DFT code", "energy_above_hull_meV_per_atom": 14, "magnetic_order": "none"}, "notes_on_the_results": {"notes": ["The highest energy at which K 3p holds most of the states is −13.31 eV, with no empty range between that and the next filled states."]}, "run_times": {"this_property": ["Our DFT code, r²SCAN single point with density of states (16 atoms, 5×5×5 k-mesh, 10×10×10 k-mesh for the density of states): 23 s on 16 vCPUs (Intel Xeon)."]}}